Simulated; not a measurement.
{"formula": "Nb3MoO8", "space_group": "Cm", "property": "surface energy and work function", "of": {"face": "(0 0 1)", "terminations": ["O, with O at 0.10 Å and NbMoO at 0.51 Å beneath it as cut", "O, with O at 0.17 Å and O at 0.42 Å beneath it as cut"]}, "method": {"name": "r²SCAN on a slab", "program": "dft", "known_error": "In our r²SCAN tests on four faces of Fe and Ni, work functions were 0.25 to 1.0 eV too low, and Fe's mean surface energy matched measurement; other magnets' are untested."}, "notes": ["Those differ slightly, which adds to the error of any difference between the runs, and can by itself fail a check.", "The slab was started in the crystal's magnetic order, and no other was tried at the face.", "The surface stress is rough: in our test on one face of a metal, it went from 0.8 to 1.9 N/m with the mesh and the thickness.", "The moments are sizes, for each element's outermost atoms, however deep those lie. Each is within a sphere whose radius is about 0.4 of its atom's shortest bond, so a change in that bond at the face changes the value by that alone.", "The cut breaks 12.1 Nb–O (2.14 to 2.23 Å) and 4.0 Mo–O (2.27 Å) bonds per nm², for the two new faces together.", "The slab's two sides differ, so its energy and stress are their means, and any pair of numbers is in the order of the terminations.", "The slab's atoms weren't shaken in DFT, so any distortion that orders the orbitals at the face may have been missed. In our tests with a U on six faces whose ions have a choice of orbitals, shaking lowered two surface energies, by 12 and 23%.", "The slab is bare and stoichiometric. A learned potential (PET-OMat) chose its cut and starting positions, from which r²SCAN relaxed it, with its middle held. A reconstruction may have been missed, and no other thickness was tried.", "The remaining notes are on the crystal's structure and ground state.", "Without a U, r²SCAN can turn an insulating oxide or halide with moments into a metal.", "r²SCAN can give a metal moments that are too large, or that the real one lacks, and can choose the wrong order."], "caution": "Some of these results are doubtful; see the notes after them.", "values": {"mean_surface_energy_J_per_m2": 0.82, "work_function_eV": [3.29, 3.08], "mean_tensile_surface_stress_averaged_over_directions_N_per_m": 2.6, "outer_atoms_move_out_from_slab_middle_A": [{"O": 0.13}, {"O": 0.01}], "moment_within_spheres_of_topmost_atoms_μB": [{"Mo": 1.37}, {"Mo": 1.32}], "their_moment_within_spheres_in_the_crystal_μB": [{"Mo": 1.25}, {"Mo": 1.25}]}, "structure": {"cell": {"a": 12.126, "b": 4.079, "c": 6.703, "beta": 106.04}, "sites": [["Nb", "2a", 0, 0, 0], ["Nb", "2a", 0.1109, 0, 0.5876], ["Nb", "2a", 0.3217, 0, 0.0085], ["Mo", "2a", 0.4299, 0, 0.5947], ["O", "2a", 0.0657, 0, 0.2823], ["O", "2a", 0.1503, 0, 0.9195], ["O", "2a", 0.2759, 0, 0.6683], ["O", "2a", 0.3654, 0, 0.2918], ["O", "2a", 0.4871, 0, 0.9464], ["O", "2a", 0.6031, 0, 0.5834], ["O", "2a", 0.8267, 0, 0.9848], ["O", "2a", 0.95, 0, 0.6537]], "relaxed_in": "r²SCAN", "starting_structure": "a calculated one from the Alexandria database", "slab": {"atoms": 24, "thickness_A": 12.9, "surface_cell": {"a": 4.08, "b": 6.4, "gamma": 108.6}}}, "ground_state": {"method": "r²SCAN", "program": "dft", "energy_above_hull_meV_per_atom": 131, "magnetic_order": "ferromagnetic"}, "notes_on_the_results": {"notes": ["In r²SCAN+U (U = 2.7 eV on Mo) the crystal has a gap of 0.38 eV. Here it's relaxed and cut without the U, which our slabs keep only for closed shells, or for magnets with a clear gap. The slab's d or f electrons may still have settled in other orbitals than the crystal's, which isn't checked directly."]}, "run_times": {"this_property": ["The learned potential PET-OMat, first guess at the structure, which DFT may not use (12 atoms): 8 s on 4 vCPUs (Intel Xeon).", "The learned potential PET-OMat, screening and relaxations of candidate slabs, 3 runs (at most 96 atoms): from 52 s (1 face) to 6.9 min (15 faces) on 16 vCPUs (AMD EPYC), summing to 9.3 min.", "r²SCAN relaxation in a fixed cell, 4 runs (spin-polarised, cell with vacuum): from 75 s (24 atoms, 54 k-points, 11 steps) to 4.0 min (48 atoms, 30 k-points, 11 steps) on 16 vCPUs (AMD EPYC), summing to 8.4 min.", "r²SCAN single point, 7 runs (spin-polarised): from 67 s (12 atoms, 2,156 k-points) to 2.4 min (24 atoms, 756 k-points) on 16 vCPUs (AMD EPYC), summing to 12 min.", "r²SCAN relaxation in a fixed cell (72 atoms, 18 k-points, spin-polarised, cell with vacuum, 19 steps): 92 min on 16 vCPUs (AMD EPYC).", "r²SCAN single point (72 atoms, 45 k-points, spin-polarised, cell with vacuum): 42 min on 16 vCPUs (AMD EPYC).", "r²SCAN single point with band energies (72 atoms, 45 k-points, bands at 17 k-points, spin-polarised, cell with vacuum): 52 min on 16 vCPUs (AMD EPYC).", "Together these used 57 vCPU-hours.", "These runs were for 4 cuts of its faces together."]}}